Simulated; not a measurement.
{"formula": "CaCo2Si4O12", "space_group": "C2", "property": "relaxed structure and formation energy", "method": {"name": "r²SCAN+U (U = 2.3 eV on Co)", "program": "dft", "known_error": "On oxides and halides with a U in our tests, it missed measured formation enthalpies by 0.03 eV per atom and volumes by 1% on average. Its competing phases and elements may have used any of our builds. Put on one zero, their energies agreed within 0.13 meV per atom in nine of ten, but about one magnetic run in fifty ended in another state."}, "notes": ["A learned potential took the relaxation's first steps, and DFT finished it. No distortion of lower symmetry was looked for, except any that an order of spins or orbitals brings, so the crystal may be unstable against one.", "The hull is built from a list of measured and predicted phases of these elements, in the same method. Most of those were relaxed by a learned potential and then loosely by DFT, which in a few left the potential's cell as it was.", "The energies of the metals with a U, and of O₂, F₂ and Cl₂, each have a shift that is fitted to measured formation enthalpies.", "A label such as Co1 counts that element's sites, in the structure's order.", "The formation energy is relative to fcc Ca, Co's fitted energy, diamond Si and O₂'s fitted energy.", "Our list of phases has no other structure of this formula, so none was compared.", "The relaxed crystal is itself among the listed phases, one from the Materials Project.", "In our tests on oxides, the gap in r²SCAN with a U missed measured ones by 0.5 eV on average, and was about as often too wide as too narrow.", "r²SCAN+U can choose the wrong magnetic order, or give one to a crystal that really has none."], "caution": "Some of these results are doubtful; see the notes after them.", "values": {"formation_energy_eV_per_atom": -2.612, "energy_above_hull_meV_per_atom": 73, "band_gap_eV": 1.48, "gap_is_direct": true, "least_direct_gap_eV": 1.48, "density_g_per_cm3": 3.61, "volume_Å3_per_atom": 11.19, "magnetic_order": "ferrimagnetic", "kind_of_order_is_decided_in_this_method": false, "net_moment_μB_per_formula_unit": 0.0, "dimensions_of_bonding": 3, "is_polar": true, "nearest_neighbours_Å": {"Si–O": 1.59, "Co–O": 1.89, "Ca–O": 2.36}, "neighbours": {"Ca": "8 O (4 at 2.36, 2 at 2.42 and 2 at 2.68 Å)", "Co1 and Co2": "6 O at 1.89 to 2.19 Å [CoO₆ octahedron, uneven bonds, angles 77 to 106°]", "Si1 and Si2": "4 O at 1.59 to 1.65 Å [SiO₄ tetrahedron, angles 101 to 120°]", "O1": "1 Si at 1.63 Å, 2 Co at 2.02 and 2.19 Å and 1 Ca at 2.36 Å", "O2": "1 Si at 1.63 Å and 2 Co at 2.00 and 2.02 Å", "O3": "1 Si at 1.62 Å, 1 Co at 1.97 Å (Si–O–Co 147°) and 1 Ca at 2.36 Å", "O4 and O6": "2 Si at 1.64 to 1.65 Å (136 to 141° apart) and 1 Ca at 2.42 to 2.68 Å", "O5": "1 Si at 1.59 Å and 1 Co at 1.89 Å (Si–O–Co 142°)"}, "shortest_distances_of_other_pairs_Å": {"Si–Si": 3.04, "Ca–Si": 3.06, "Co–Si": 3.16, "Co–Co": 3.17, "Ca–Co": 3.22}, "lowest_mixture_of_other_formulas": [{"formula": "SiO2", "space_group": "P3_221", "share_of_atoms": 0.474, "formation_energy_eV_per_atom": -3.12, "structure_is_from": "the Materials Project"}, {"formula": "CaSiO3", "space_group": "P-1", "share_of_atoms": 0.263, "formation_energy_eV_per_atom": -3.365, "structure_is_from": "the Materials Project"}, {"formula": "Co3O4", "space_group": "Fd-3m", "share_of_atoms": 0.246, "formation_energy_eV_per_atom": -1.309, "structure_is_from": "the Materials Project"}, {"formula": "O2", "share_of_atoms": 0.018}], "energy_above_that_mixture_meV_per_atom": 73}, "structure": {"cell": {"a": 9.598, "b": 8.795, "c": 5.267, "beta": 107.02}, "sites": [["Ca", "2a", 0, -0.0012, 0], ["Co", "2a", 0, 0.4107, 0], ["Co", "2b", 0, 0.2102, 0.5], ["Si", "4c", 0.2087, 0.7095, 0.0182], ["Si", "4c", 0.2093, 0.889, 0.5254], ["O", "4c", 0.1135, 0.2172, 0.889], ["O", "4c", 0.1139, 0.3726, 0.3773], ["O", "4c", 0.1345, 0.0532, 0.4419], ["O", "4c", 0.1447, 0.8175, 0.7546], ["O", "4c", 0.15, 0.5402, 0.9626], ["O", "4c", 0.1495, 0.7948, 0.2434]], "relaxed_in": "r²SCAN+U (U = 2.3 eV on Co)", "before_relaxation": {"source": "a calculated one from the Alexandria database", "space_group": "C2", "cell": {"a": 9.731, "b": 8.877, "c": 5.32, "beta": 107.26}, "sites": [["Ca", "2a", 0, 0, 0], ["Co", "2a", 0, 0.4118, 0], ["Co", "2b", 0, 0.2102, 0.5], ["Si", "4c", 0.2089, 0.7095, 0.0197], ["Si", "4c", 0.2097, 0.889, 0.5265], ["O", "4c", 0.1138, 0.2157, 0.8881], ["O", "4c", 0.114, 0.3726, 0.3772], ["O", "4c", 0.1338, 0.0527, 0.442], ["O", "4c", 0.1455, 0.8165, 0.7546], ["O", "4c", 0.1485, 0.5405, 0.9627], ["O", "4c", 0.1497, 0.7959, 0.2428]]}}, "notes_on_the_results": {"notes": ["Through its 8 O, Ca shares edges with 3 Co and 4 Si, and corners with 4 Si. Through its 6 O, Co1 shares edges with 1 Ca and 2 Co, and corners with 6 Si. Through its 6 O, Co2 shares edges with 2 Ca and 2 Co, and corners with 6 Si. Through its 4 O, each Si shares an edge with 1 Ca, and corners with 1 Ca, 3 Co and 2 Si (Si–O–Si 136 to 141°).", "Occupations of the d shells' natural orbitals, out of 1 for each spin, with U = 2.3 eV on Co: Co1, majority 1.00 × 3, 0.99 × 2 and minority 1.00, 0.29 × 2, 0.14, 0.12; Co2, majority 1.00 × 3, 0.99 × 2 and minority 1.00, 0.32, 0.28, 0.12, 0.11.", "The electrons with a U may settle in several states, and this is the lowest that a search found in this cell.", "The band gap is direct, at the zone-boundary point k = (1, 0, −0.5). Both edges of the gap belong to the spin of the positive moments. Here k is in the reciprocal axes of the conventional cell."]}, "run_times": {"relaxation_and_ground_state": ["The learned potential PET-OMat, first guess at the structure, which DFT may not use (19 atoms): 10 s on 4 vCPUs (Intel Xeon).", "r²SCAN+U single point, 13 runs (19 atoms): from 12 s (45 k-points, light settings) to 36 s (45 k-points, spin-polarised) on 4 vCPUs (AMD EPYC), summing to 5.2 min.", "r²SCAN+U single point, 12 runs (spin-polarised): from 11 s (38 atoms, 3×3×3 k-mesh, light settings) to 65 s (38 atoms, 96 k-points) on 16 vCPUs (AMD EPYC), summing to 5.0 min.", "r²SCAN+U search for the lowest filling of the orbitals, 2 runs (19 atoms, 12 k-points, spin-polarised, light settings): 21 s to 3.0 min each on 4 vCPUs (AMD EPYC).", "r²SCAN+U relaxation, 4 runs: from 15 s (19 atoms, 45 k-points, 7 steps) to 40 s (38 atoms, 24 k-points, spin-polarised, 6 steps) on 16 vCPUs (AMD EPYC), summing to 1.7 min.", "r²SCAN+U single point with band energies, 2 runs (19 atoms, 175 k-points, spin-polarised): 28 s (bands at 33 k-points) and 49 s (bands at 107 k-points) on 16 vCPUs (AMD EPYC).", "Together these used 2.7 vCPU-hours."]}}